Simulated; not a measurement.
{"formula": "KAc2RuO5", "space_group": "P4/mbm", "property": "orbital make-up of the electronic states", "method": {"name": "r²SCAN, with Löwdin's projections of the states", "program": "our DFT code", "known_error": "In our tests on 61 crystals, our DFT code and VASP agreed within 0.05 eV on a centre and 1 point on a share nine times in ten, but another choice of orbitals often changes a share by 10 to 60% of itself, and typically moves a centre by 0.1 eV, or by 0.3 for an early metal's d and 0.7 for a metal's p."}, "notes": ["Our DFT code projects the states on free atoms' orbitals, made orthogonal by Löwdin's method, and our own script averages over energy, so counts and shares are approximate.", "A shell's centre is the mean energy of the middle 80% of its filled states, over all its element's atoms, and its marks are the means around their 10% and 90% points. Its count includes its share of the bonds, so a formally empty shell has one too.", "What a shell has below the lowest energy that is counted, as in the 2s bands of N, O and F, is left out, so its count can be short.", "Energies are from the valence-band top, and states are counted down to −12 eV, or −17 for K 3p. A shell may have gaps between its marks, so its centre is a mean and needn't be a level. Weight in a distant band can pull a mark far out, and the centre too.", "The shares of the highest filled and the lowest empty state are means over any states that are degenerate with them. Those within 0.3 eV can differ, since a flatter band nearby can outweigh that state.", "The rest of the states lies in shells that aren't named, such as most elements' outer s, or in no orbital, as between the atoms. Most metals' empty p shells aren't projected on, so their neighbours' counts and shares take in part of that weight.", "The d shell of Ac is wide enough to take in part of the neighbours' states, so its weight in the filled states can be too high.", "The f shell of Ac is empty in the free atom, so its count is mixed in from other states, and its weight in the filled states depends much on the projection.", "r²SCAN puts the empty f levels of Ac too low, so their share of the lowest empty states can be too high.", "The values leave out spin–orbit coupling.", "The remaining notes are on the crystal's structure and ground state.", "The magnetic orders were compared without spin–orbit coupling, which is strong on Ru, and can change which is lowest.", "r²SCAN can choose the wrong magnetic order, or give one to a crystal that really has none."], "caution": "The crystal's structure or ground state is in some doubt; see the notes after the results.", "values": {"filled_shells": {"K 3p": {"electrons_per_atom": 5.9, "centre_eV": -13.18, "lower_mark_eV": -13.3, "upper_mark_eV": -13.1}, "Ac 6d": {"electrons_per_atom": 1.1, "centre_eV": -2.76, "lower_mark_eV": -4.9, "upper_mark_eV": -1.0}, "Ac 5f": {"electrons_per_atom": 0.4, "centre_eV": -2.22, "lower_mark_eV": -4.4, "upper_mark_eV": -0.7}, "Ru 4d": {"electrons_per_atom": 6.0, "centre_eV": -2.68, "lower_mark_eV": -5.4, "upper_mark_eV": -0.3}, "O 2p": {"electrons_per_atom": 4.8, "centre_eV": -2.57, "lower_mark_eV": -4.8, "upper_mark_eV": -0.9}}, "shares_within_0.3_eV_of_the_valence_band_top_percent": {"Ru 4d": 47, "O 2p": 44, "Ac 6d": 4, "Ac 5f": 2, "the rest": 4}, "shares_within_0.3_eV_of_the_conduction_band_bottom_percent": {"Ru 4d": 70, "O 2p": 22, "Ac 6d": 4, "Ac 5f": 2, "the rest": 1}, "shares_of_the_highest_filled_state_percent": {"Ru 4d": 47, "O 2p": 45, "Ac 5f": 3, "the rest": 4}, "shares_of_the_lowest_empty_state_percent": {"Ru 4d": 75, "O 2p": 15, "Ac 6d": 7, "Ac 5f": 3, "the rest": 1}}, "structure": {"cell": {"a": 7.23, "c": 5.91}, "sites": [["K", "2a", 0, 0, 0], ["Ac", "4h", 0.1806, 0.6806, 0.5], ["Ru", "2d", 0, 0.5, 0], ["O", "2b", 0, 0, 0.5], ["O", "8k", 0.3712, 0.8712, 0.2412]], "relaxed_in": "r²SCAN", "starting_structure": "a calculated one from the Alexandria database"}, "ground_state": {"method": "r²SCAN", "program": "our DFT code", "energy_above_hull_meV_per_atom": 17, "magnetic_order": "antiferromagnetic"}, "notes_on_the_results": {"notes": ["The highest energy at which K 3p holds most of the states is −13.09 eV, with no empty range between that and the next filled states.", "The remaining notes are on the crystal's structure and ground state.", "Without a U, the gap in r²SCAN of a compound with moments on an open d shell can be several times too narrow."]}, "run_times": {"this_property": ["Our DFT code, r²SCAN single point with density of states (36 atoms, 48 k-points, 320-point k-mesh for the density of states, spin-polarised): 2.9 min on 16 vCPUs (Intel Xeon)."]}}